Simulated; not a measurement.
{"formula": "LaNi6Ga4", "space_group": "P-6m2", "property": "optical response and colour of a metal", "method": {"name": "r²SCAN", "program": "dft", "known_error": "In our tests on 21 metals, its reflectance near 633 nm missed the measured one by 4 percentage points in the median, but by 19 to 28 in copper, TiN and AuAl₂, and in an earlier test by 38 in VN."}, "notes": ["The spectrum is that of independent particles, without local fields or spin–orbit coupling. The free electrons' damping isn't calculated, but taken as 0.1 eV. The transitions between bands are smeared by 0.1 eV, and their lifetimes, which would smooth peaks and dips, are left out.", "A reflectance is a flat surface's at normal incidence, and the colour is that of its mirror reflection in daylight. They and ε are means over polarisations. The film is free-standing and has that mean ε, and the sunlight is AM1.5G. The sphere is far smaller than the wavelength, and a value for a range is a mean over photon energy. The dip is the lowest clear local minimum from 390 to 750 nm, and its place is only rough.", "r²SCAN misplaces the f levels of La, so the transitions from or to them are unreliable.", "The lowest plasmon is taken as the first energy at which ε₁ rises through zero with an ε₂ under 2, or under 5 if that zero is sharp. The strongest peak of energy loss can lie far higher. Over 8 eV ε₁ often grazes zero, so the plasmon can be many eV wide, and another zero could have counted. Its energy hasn't been tested against measurement."], "structure": {"cell": {"a": 6.812, "c": 3.846}, "sites": [["La", "1a", 0, 0, 0], ["Ni", "3j", 0.5351, 0.4649, 0], ["Ni", "3k", 0.2091, 0.7909, 0.5], ["Ga", "1c", "1/3", "2/3", 0], ["Ga", "3k", 0.7979, 0.2021, 0.5]], "relaxed_in": "r²SCAN", "starting_structure": "a calculated one from the Alexandria database"}, "values": {"unscreened_plasma_energy_of_free_electrons_eV": 3.43, "least_unscreened_plasma_energy_over_polarisations_eV": 3.25, "polarisation_of_plasmon_and_onset": "along c", "lowest_plasmon_eV": 14.45, "interband_onset_eV": null, "reflectance_percent": {"450 nm": 44, "550 nm": 54, "633 nm": 59, "650 nm": 60}, "permittivity_at_633_nm": {"ε1": -6.0, "ε2": 19}, "dip_in_reflectance": {"wavelength_nm": 390, "reflectance_percent": 42}, "interband_ε2": {"0.5 eV": 69, "0.75 eV": 48, "1 eV": 44, "1.25 eV": 33, "1.5 eV": 25, "2 eV": 18, "3 eV": 11, "5 eV": 8.3}, "plasmonic_quality_−ε1/ε2_at_633_nm": 0.32, "colour_CIELAB": {"L*": 79, "a*": 0, "b*": 10, "C*": 10}, "sunlight_absorbed_by_an_opaque_piece_percent": 41, "daylight_through_a_10_nm_film_percent": 29, "width_of_hyperbolic_range_eV": 0.0, "absorption_of_a_small_sphere_in_water_um2_per_um3": {"400 to 700 nm": 19, "700 to 1350 nm": 5.0}, "mean_interband_ε2_from_800_to_2500_nm": 42}, "ground_state": {"method": "r²SCAN", "program": "dft", "energy_above_hull_meV_per_atom": 48, "magnetic_order": "none"}, "notes_on_the_results": {"notes": ["The free electrons' plasma energy is 3.43 eV (3.3 across c and 3.8 along c). The plasmon is given for light polarised along c, where the crystal conducts best. That polarisation's ε₁ first rises through zero at 0.82 eV, but with an ε₂ of 49 that is too damped to count as a plasmon. The lowest zero that is sharp, or has little loss, is the plasmon at 14.45 eV.", "For light polarised along c, the ε₂ of the transitions between bands is already over 1 at 0.3 eV, the lowest energy that is looked at, so no onset is given. A clear window, in which it stays under 1 just above the plasmon, is looked for only where the plasmon lies under 5 eV.", "At 633 nm, depending on the polarisation, it reflects 57% across c and 63% along c, a contrast of 5 points by the unrounded values.", "The absorption of a small sphere of it in water has no strong, clear peak between 0.5 and 5 eV, but rises to 60 μm² per μm³ by 5 eV. The sphere's plasmon needs ε₁ near −3.5 and a small ε₂.", "From 4.06 eV to 4.54 eV, ε₁ is negative for one polarisation and positive for another, and that is the widest of several such stretches. But to count as hyperbolic it has to be larger in size than ε₂ in both, and no such range is 0.05 eV wide. Within that stretch it comes nearest at 4.09 eV, where ε is 0.59 + 9.4i across c and −0.78 + 12i along c."]}, "run_times": {"this_property": ["r²SCAN single point with independent-particle optics (11 atoms, 539 k-points, 179 bands, k·p interpolation between the k-points): 2.5 min on 4 vCPUs (AMD EPYC)."]}}